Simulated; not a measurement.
{"formula": "Ba7Sn(BO3)6", "space_group": "R-3", "property": "orbital make-up of the electronic states", "method": {"name": "r²SCAN, with Löwdin's projections of the states", "program": "our DFT code", "known_error": "In our tests on 61 crystals, our DFT code and VASP agreed within 0.05 eV on a centre and 1 point on a share nine times in ten, but another choice of orbitals often changes a share by 10 to 60% of itself, and typically moves a centre by 0.1 eV, or by 0.3 for an early metal's d and 0.7 for a metal's p."}, "notes": ["Our DFT code projects the states on free atoms' orbitals, made orthogonal by Löwdin's method, and our own script averages over energy, so counts and shares are approximate.", "A shell's centre is the mean energy of the middle 80% of its filled states, over all its element's atoms, and its marks are the means around their 10% and 90% points. Its count includes its share of the bonds, so a formally empty shell has one too.", "What a shell has below the lowest energy that is counted, as in the 2s bands of N, O and F, is left out, so its count can be short.", "Energies are from the valence-band top, and states are counted down to −12 eV, or −17 for Ba 5p and Sn 5s. A shell may have gaps between its marks, so its centre is a mean and needn't be a level. Weight in a distant band can pull a mark far out, and the centre too.", "The shares of the highest filled and the lowest empty state are means over any states that are degenerate with them. Those within 0.3 eV can differ, since a flatter band nearby can outweigh that state.", "The empty d shell of Ba is projected on for the shares, and not for the counts.", "The d shell of Ba is wide enough to take in part of the neighbours' states, so its weight in the filled states can be too high.", "These states are calculated without spin–orbit coupling, which would split Ba 5p and Sn 5p.", "The remaining notes are on the crystal's structure and ground state.", "The gap in r²SCAN is typically 20 to 30% too narrow, by our tests."], "caution": "Some of these results are doubtful; see the notes after them.", "values": {"filled_shells": {"Ba 5p": {"electrons_per_atom": 5.9, "centre_eV": -10.44, "lower_mark_eV": -10.7, "upper_mark_eV": -9.1}, "Sn 5s": {"electrons_per_atom": 0.7, "centre_eV": -7.66, "lower_mark_eV": -8.3, "upper_mark_eV": -3.0}, "Sn 5p": {"electrons_per_atom": 1.0, "centre_eV": -5.21, "lower_mark_eV": -7.1, "upper_mark_eV": -1.9}, "B 2p": {"electrons_per_atom": 1.1, "centre_eV": -3.86, "lower_mark_eV": -6.2, "upper_mark_eV": -2.7}, "O 2p": {"electrons_per_atom": 5.1, "centre_eV": -2.31, "lower_mark_eV": -5.4, "upper_mark_eV": -0.4}}, "shares_within_0.3_eV_of_the_valence_band_top_percent": {"O 2p": 93, "Ba 5d": 3, "the rest": 3}, "shares_within_0.3_eV_of_the_conduction_band_bottom_percent": {"Sn 5s": 28, "O 2p": 19, "B 2p": 5, "Ba 5d": 3, "the rest": 45}, "shares_of_the_highest_filled_state_percent": {"O 2p": 95, "Ba 5d": 2, "the rest": 3}, "shares_of_the_lowest_empty_state_percent": {"Sn 5s": 23, "O 2p": 15, "B 2p": 4, "Ba 5d": 3, "the rest": 55}}, "structure": {"cell": {"a": 13.11, "c": 9.603}, "sites": [["Ba", "3a", 0, 0, 0], ["Ba", "18f", 0.0357, 0.4665, 0.3037], ["Sn", "3b", 0, 0, 0.5], ["B", "18f", 0.0571, 0.1913, 0.2518], ["O", "18f", 0.0067, 0.2537, 0.2021], ["O", "18f", 0.0315, 0.1494, 0.3907], ["O", "18f", 0.0383, 0.866, 0.1755]], "relaxed_in": "r²SCAN", "starting_structure": "a measured one from the Crystallography Open Database"}, "ground_state": {"method": "r²SCAN", "program": "our DFT code", "energy_above_hull_meV_per_atom": 0, "magnetic_order": "none"}, "notes_on_the_results": {"notes": ["The highest energy at which Ba 5p holds most of the states is −9.96 eV, and the next band begins 1.65 eV above that.", "The rest of the states lies in shells that aren't named, such as most elements' outer s, or in no orbital, as between the atoms. At the conduction-band bottom it is so large that the named shells are a poor description. Most metals' empty p shells aren't projected on, so their neighbours' counts and shares take in part of that weight."]}, "run_times": {"this_property": ["Our DFT code, r²SCAN single point with density of states, 2 runs (32 atoms, 4×4×4 k-mesh, 8×8×8 k-mesh for the density of states): 49 to 58 s each on 16 vCPUs (AMD EPYC).", "Of these, the runs added for the analysis of the shells (methods run: r²SCAN) used 15 vCPU-minutes.", "Of these, the runs added for the analysis of the band edges (methods run: r²SCAN) used 13 vCPU-minutes.", "A calculation may also rest on runs that weren't added for it."]}}